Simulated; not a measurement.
{"formula": "GdAgGe", "space_group": "P-62m", "property": "sound speeds, the Debye temperature, and rough estimates of the thermal conductivity", "method": {"name": "Christoffel's equation for sound, starting from the crystal as relaxed in vdW-DF2", "program": "VASP 6.6.1", "run_in": "vdW-DF2", "by_quantity": ["Debye temperature, longitudinal speed of sound, transverse speed of sound: vdW-DF2, from the elastic constants"], "in_general": "The elastic constants, from strained cells in the ground state's own method, give the speeds and the Debye temperature. Cahill's model gives the conductivity of a glass, and Slack's formula a rough one for the crystal, with no scattering calculated and the anharmonicity guessed from Poisson's ratio. In our test on 51 measured crystals, with r²SCAN's elastic constants, Slack's was typically off by a factor of 2.6, either way. The ground state's own program gives the stresses. Our own scripts fit the elastic constants to them, and apply the published formulas."}, "structure": {"cell": {"a": 7.542, "c": 4.333}, "sites": [["Gd", "3f", 0.4102, 0, 0], ["Ag", "3g", 0.7429, 0, 0.5], ["Ge", "1a", 0, 0, 0], ["Ge", "2d", "1/3", "2/3", 0.5]], "relaxed_in": "vdW-DF2", "starting_structure": "a measured one from the Crystallography Open Database"}, "values": {"longitudinal_sound_speed_of_a_polycrystal_in_km/s": 3.6, "shear_sound_speed_of_a_polycrystal_in_km/s": 2.02, "Debye_mean_of_the_sound_speeds_in_km/s": 2.25, "highest_sound_speed_in_any_direction_in_km/s": 3.73, "lowest_sound_speed_in_any_direction_in_km/s": 1.84, "acoustic_impedance_of_a_polycrystal_in_MRayl": 28.4, "Debye_temperature_from_the_elastic_constants_in_K": 233, "least_lattice_thermal_conductivity_at_300_K_by_Cahill's_model_in_W/(m_K)": 0.5, "lattice_thermal_conductivity_at_300_K_by_Slack's_formula_in_W/(m_K)": null}, "notes_on_the_results": {"notes": ["Sound, from the elastic constants by VASP's vdW-DF2: in a polycrystal 3.60 km/s lengthwise and 2.02 in shear, from a bulk modulus of 59.2 GPa, a shear modulus of 32.3 GPa and a density of 7.88 g/cm³. Its acoustic impedance is 28.4 MRayl.", "The three waves' speeds in km/s are 3.47, 2.20 and 1.98 along a; 3.57, 2.20 and 2.20 along c. Over all directions they range from 1.84 to 3.73.", "Debye temperature: 233 K, from a mean speed of 2.25 km/s, which is over the single crystal's directions and weights the slowest waves most.", "Cahill's model gives 0.50 W/(m K) at 300 K for the conductivity that its lattice would have as a glass, which is roughly the least that it could have.", "In vdW-DF2 it is a metal, whose electrons carry and scatter heat, so Slack's estimate is left out."]}, "run_times": {"this_calculation": ["The learned potential PET-OMat, finite-difference Hessian to precondition DFT's relaxation, 5 runs (9 atoms): 7 to 8 s each on 4 vCPUs (Intel Xeon), summing to 39 s.", "VASP, vdW-DF2 relaxation in a fixed cell for the elastic constants, 5 runs (9 atoms, 832 k-points, spin-polarised): from 16 min (2 steps) to 2.8 h (4 steps) on 16 vCPUs, summing to 6.0 h.", "Together these used 97 vCPU-hours."]}}